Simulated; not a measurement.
{"formula": "Ca4RhCuZn2", "space_group": "P-6m2", "property": "optical response and colour of a metal", "method": {"name": "r²SCAN+rVV10", "program": "dft", "known_error": "In our tests on 21 metals, its reflectance near 633 nm missed the measured one by 4 percentage points in the median, but by 19 to 28 in copper, TiN and AuAl₂, and in an earlier test by 38 in VN."}, "notes": ["The spectrum is that of independent particles, without local fields or spin–orbit coupling. The free electrons' damping isn't calculated, but taken as 0.1 eV. The transitions between bands are smeared by 0.1 eV, and their lifetimes, which would smooth peaks and dips, are left out.", "A reflectance is a flat surface's at normal incidence, and the colour is that of its mirror reflection in daylight. They and ε are means over polarisations. The film is free-standing and has that mean ε, and the sunlight is AM1.5G. The sphere is far smaller than the wavelength, and a value for a range is a mean over photon energy. The dip is the lowest clear local minimum from 390 to 750 nm, and its place is only rough.", "Local fields would change ε most for light polarised perpendicular to its layers.", "The lowest plasmon is taken as the first energy at which ε₁ rises through zero with an ε₂ under 2, or under 5 if that zero is sharp. The strongest peak of energy loss can lie far higher. Over 8 eV ε₁ often grazes zero, so the plasmon can be many eV wide, and another zero could have counted. Its energy hasn't been tested against measurement."], "structure": {"cell": {"a": 4.226, "c": 14.267}, "sites": [["Ca", "2g", 0, 0, 0.3683], ["Ca", "2h", "1/3", "2/3", 0.1293], ["Rh", "1e", "2/3", "1/3", 0], ["Cu", "1f", "2/3", "1/3", 0.5], ["Zn", "1a", 0, 0, 0], ["Zn", "1d", "1/3", "2/3", 0.5]], "relaxed_in": "r²SCAN+rVV10", "starting_structure": "a calculated one from the Open Quantum Materials Database"}, "values": {"unscreened_plasma_energy_of_free_electrons_eV": 4.02, "least_unscreened_plasma_energy_over_polarisations_eV": 3.68, "polarisation_of_plasmon_and_onset": "across c", "lowest_plasmon_eV": 8.43, "interband_onset_eV": null, "reflectance_percent": {"450 nm": 51, "550 nm": 61, "633 nm": 65, "650 nm": 66}, "permittivity_at_633_nm": {"ε1": -8.9, "ε2": 8.4}, "dip_in_reflectance": {"wavelength_nm": 460, "reflectance_percent": 50}, "interband_ε2": {"0.5 eV": 66, "0.75 eV": 24, "1 eV": 14, "1.25 eV": 14, "1.5 eV": 13, "2 eV": 7.8, "3 eV": 4.5, "5 eV": 2.6}, "plasmonic_quality_−ε1/ε2_at_633_nm": 1.1, "colour_CIELAB": {"L*": 82, "a*": 0, "b*": 8, "C*": 8}, "sunlight_absorbed_by_an_opaque_piece_percent": 32, "daylight_through_a_10_nm_film_percent": 47, "width_of_hyperbolic_range_eV": 0.0, "absorption_of_a_small_sphere_in_water_um2_per_um3": {"400 to 700 nm": 38, "700 to 1350 nm": 8.0}, "mean_interband_ε2_from_800_to_2500_nm": 21}, "ground_state": {"method": "r²SCAN+rVV10", "program": "dft", "energy_above_hull_meV_per_atom": 40, "magnetic_order": "none"}, "notes_on_the_results": {"notes": ["The free electrons' plasma energy is 4.02 eV (4.2 across c and 3.7 along c). The plasmon is given for light polarised across c, where the crystal conducts best. With the transitions between bands, the lowest plasmon lies at 8.43 eV, where that polarisation's ε₁ rises through zero and ε₂, with the free electrons' part, is 1.0.", "Up to 8 eV, the mean ε₂ of the transitions between bands has a local peak of 3.2 at 5.4 eV. For light polarised across c, the ε₂ of the transitions between bands is already over 1 at 0.3 eV, the lowest energy that is looked at, so no onset is given. A clear window, in which it stays under 1 just above the plasmon, is looked for only where the plasmon lies under 5 eV.", "At 633 nm, by axis, ε is −11 + 9.9i across c and −4.0 + 5.4i along c. Depending on the polarisation, it reflects 71% across c and 54% along c, a contrast of 18 points by the unrounded values.", "Between 0.5 and 5 eV, a small sphere of it in water absorbs with its most prominent peak at 4.20 eV, where its cross-section for each volume is 110 μm² per μm³ and ε is −1.8 + 2.6i for the polarisation that absorbs most. The sphere's plasmon needs ε₁ near −3.5 and a small ε₂.", "From 4.55 eV to 5.70 eV, ε₁ is negative for one polarisation and positive for another, and that is the widest of several such stretches. But to count as hyperbolic it has to be larger in size than ε₂ in both, and no such range is 0.05 eV wide. Within that stretch it comes nearest at 4.89 eV, where ε is −0.46 + 2.4i across c and 0.47 + 2.4i along c."]}, "run_times": {"this_property": ["r²SCAN+rVV10 single point with independent-particle optics (8 atoms, 300 k-points, 137 bands, k·p interpolation between the k-points): 88 s on 4 vCPUs (AMD EPYC)."]}}